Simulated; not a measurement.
{"formula": "Ca3CdBr6Cl2", "space_group": "C2/m", "property": "band gap", "method": {"name": "HSE06, without phonons or spin–orbit coupling, but for the values that name the coupling", "program": "dft"}, "values": {"band_gap_eV": 4.5, "gap_type": "direct", "valence_top_at": "Γ", "conduction_bottom_at": "Γ", "least_direct_gap_eV": 4.5, "band_gap_with_spin_orbit_eV": 4.42}, "structure": {"cell": {"a": 13.977, "b": 8.19, "c": 6.286, "beta": 93.83}, "sites": [["Ca", "2a", 0, 0, 0], ["Ca", "4f", 0.25, 0.25, 0.5], ["Cd", "2d", 0, 0.5, 0.5], ["Br", "4i", 0.3454, 0, 0.7499], ["Br", "8j", 0.087, 0.2551, 0.7558], ["Cl", "4i", 0.1667, 0, 0.2605]], "relaxed_in": "r²SCAN+rVV10", "starting_structure": "a calculated one from the Alexandria database"}, "ground_state": {"method": "r²SCAN+rVV10", "program": "dft", "energy_above_hull_meV_per_atom": 25, "band_gap_eV": 3.79, "magnetic_order": "none"}, "notes_on_the_results": {"notes": ["The gap with spin–orbit coupling is HSE06's, less the 0.08 eV that the coupling takes from the gap in r²SCAN on this structure."], "on_the_method": {"known_error": "In our tests on ten ionic halides to which it gave 4 to 6 eV, HSE06 was 1.1 to 2.6 eV narrower than the measured band gap."}}, "run_times": {"this_property": ["HSE06 single point with band energies (12 atoms, 18 k-points, bands at 5 k-points): 29 s on 16 vCPUs (Intel Xeon).", "r²SCAN single point, 2 runs (12 atoms): 8 s (30 k-points) and 27 s (120 k-points) on 4 vCPUs (Intel Xeon).", "r²SCAN single point with band energies (12 atoms, 30 k-points, bands at 76 k-points): 16 s on 16 vCPUs (Intel Xeon).", "r²SCAN single point with band energies (12 atoms, 30 k-points, bands at 5 k-points): 9 s on 4 vCPUs (Intel Xeon).", "r²SCAN+SOC single point with band energies (12 atoms, 30 k-points, with a search for the band edges over many further k-points): 18 s on 16 vCPUs (Intel Xeon).", "Together these used 20 vCPU-minutes.", "Of these, the runs added for a study of the band edges with spin–orbit coupling (methods run: r²SCAN, r²SCAN+SOC) used 12 vCPU-minutes.", "A calculation may also rest on runs that weren't added for it."]}}